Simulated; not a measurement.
{"formula": "TiTeSe", "space_group": "P2_1/m", "property": "relaxed structure and formation energy", "method": {"name": "r²SCAN+rVV10", "program": "dft", "known_error": "On layered crystals in our tests, it missed measured formation enthalpies by 0.08 eV per atom and volumes by 1.9% on average. Its competing phases and elements may have used any of our builds. Put on one zero, their energies agreed within 0.13 meV per atom in nine of ten, but about one magnetic run in fifty ended in another state."}, "notes": ["A learned potential took the relaxation's first steps, and DFT finished it. No distortion of lower symmetry was looked for, except any that an order of spins or orbitals brings, so the crystal may be unstable against one.", "The values with spin–orbit coupling rest on a further run, with no atom moved. All the others leave it out.", "The hull is built from a list of measured and predicted phases of these elements, in the same method. Most of those were relaxed by a learned potential and then loosely by DFT, which in a few left the potential's cell as it was.", "In our tests the cohesive energies of 22 transition metals missed by 0.4 eV per atom on average, and a compound carries its elements' errors in proportion.", "The states at the Fermi level are averaged over about 0.1 eV.", "The formation energy is relative to ω-Ti (lower in r²SCAN+rVV10 than its usual form), trigonal Te and trigonal Se."], "values": {"formation_energy_eV_per_atom": -1.064, "energy_above_hull_meV_per_atom": 12, "cohesive_energy_eV_per_atom": 4.44, "band_gap_eV": 0.0, "states_at_fermi_level_per_eV_per_atom": 0.28, "unenhanced_sommerfeld_coefficient_mJ_per_K2_per_mol_of_atoms": 0.65, "density_g_per_cm3": 5.6, "volume_Å3_per_atom": 25.16, "magnetic_order": "none", "formation_energy_with_spin_orbit_eV_per_atom": -1.062, "band_gap_with_spin_orbit_eV": 0.0, "states_at_fermi_level_with_spin_orbit_per_eV_per_atom": 0.31, "dimensions_of_bonding": 2, "is_polar": false, "nearest_neighbours_Å": {"Ti–Se": 2.53, "Ti–Te": 2.77}, "neighbours": {"Ti": "3 Se (2 at 2.53 and 1 at 2.55 Å) and 3 Te (1 at 2.77 and 2 at 2.78 Å) [TiSe₃Te₃ octahedron, angles 82 to 93°]", "Te": "3 Ti (1 at 2.77 and 2 at 2.78 Å)", "Se": "3 Ti (2 at 2.53 and 1 at 2.55 Å)"}, "shortest_distances_of_other_pairs_Å": {"Ti–Ti": 3.51}, "lowest_mixture_of_other_formulas": [{"formula": "Ti3Te4Se2", "space_group": "P3m1", "share_of_atoms": 0.75, "formation_energy_eV_per_atom": -0.99, "structure_is_by_analogy": true}, {"formula": "TiSe2", "space_group": "P-3m1", "share_of_atoms": 0.25, "formation_energy_eV_per_atom": -1.304, "structure_is_from": "the Materials Project"}], "energy_above_that_mixture_meV_per_atom": 4}, "measured": ["Measured on TiSeTe (CdI2 type, P-3m1): density 5.79 g/cm³ (X-ray diffraction)."], "structure": {"cell": {"a": 6.356, "b": 3.648, "c": 6.516, "beta": 92.14}, "sites": [["Ti", "2e", 0.2357, 0.25, 0.0055], ["Te", "2e", 0.5921, 0.25, 0.2635], ["Se", "2e", 0.9071, 0.25, 0.7685]], "relaxed_in": "r²SCAN+rVV10", "before_relaxation": {"source": "a calculated one from the Open Quantum Materials Database", "space_group": "P2_1/m", "cell": {"a": 6.312, "b": 3.621, "c": 6.825, "beta": 91.67}, "sites": [["Ti", "2e", 0.2353, 0.25, 0.0046], ["Te", "2e", 0.5887, 0.25, 0.2567], ["Se", "2e", 0.908, 0.25, 0.7747]]}}, "notes_on_the_results": {"notes": ["Through its 3 Te and 3 Se, Ti shares edges with 6 Ti.", "The strongest bonds, judged by their lengths, form layers, and the shortest contact between those is Te–Se at 3.79 Å.", "The crystal lies 12 meV per atom above another structure of this formula, one from the Materials Project in space group P3m1. That structure has a formation energy of −1.076 eV per atom and 24.8 Å³ per atom, and is listed with 3 atoms in its primitive cell. On its own mesh of k-points, that structure's gap is zero in r²SCAN+rVV10.", "No lower state came from starting with parallel spins.", "It has no gap, as the valence and conduction bands overlap, by at least 0.56 eV.", "With spin–orbit coupling it has no gap, as the valence and conduction bands overlap by at least 0.56 eV. Without it there is none, as they overlap by at least 0.56 eV. The two overlaps come from different k-points, so a change in them needn't all be the coupling's."]}, "run_times": {"relaxation_and_ground_state": ["The learned potential PET-MAD, first guess at the structure, which DFT may not use (6 atoms): 12 s on 4 vCPUs (AMD EPYC).", "r²SCAN+rVV10 single point, 4 runs (6 atoms): from 12 s (60 k-points, spin-polarised) to 20 s (216 k-points, spin-polarised, light settings) on 4 vCPUs, summing to 65 s.", "r²SCAN+rVV10 relaxation, 2 runs (6 atoms): 30 s (224 k-points, 8 steps) and 51 s (576 k-points, 7 steps) on 16 vCPUs (Intel Xeon).", "r²SCAN+rVV10 single point with band energies, 2 runs (6 atoms, 288 k-points): 10 s (bands at 420 k-points) and 15 s (bands at 1,360 k-points) on 16 vCPUs.", "r²SCAN+rVV10 single point with band energies (6 atoms, 288 k-points, bands at 28 k-points): 15 s on 4 vCPUs (AMD EPYC).", "r²SCAN+rVV10 single point with density of states (6 atoms, 128 k-points, 1,024-point k-mesh for the density of states): 8 s on 16 vCPUs (AMD EPYC).", "r²SCAN+rVV10+SOC single point with density of states (6 atoms, 128 k-points, 1,024-point k-mesh for the density of states): 21 s on 16 vCPUs (AMD EPYC).", "r²SCAN+rVV10+SOC single point with band energies (6 atoms, 128 k-points, bands at 14 k-points): 9 s on 16 vCPUs (AMD EPYC).", "Together these used 45 vCPU-minutes."]}}